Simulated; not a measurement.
{"title": "A matched pair for the selective deposition of Mo: Mo(CO)₆, with C₆H₆ as the inhibitor, on Mo(110) and on SiO₂", "precursor": "Mo(CO)₆ [hexacarbonylmolybdenum]", "inhibitor": "C₆H₆ [benzene]", "co-reactant": "H₂ [hydrogen]", "series": ["Selective deposition: Mo(CO)₆ [hexacarbonylmolybdenum], after each inhibitor, on two surfaces. The first is bare Mo(110), and the second is amorphous SiO₂ with 4.1 OH per nm²"], "method": "Plane-wave PAW DFT, on periodic slabs. Learned potentials quenched any glass and proposed the poses and paths, and r²SCAN+rVV10 refined the lowest, so it gives the structures, bond lengths and charges. The other functionals' energies are single points on those structures, with hybrids only where the slab has a gap. A lower pose or path may exist, and only a few sorts of first reaction were searched. On a layer those were up to three sorts at what is left of the surface, and one attack on the inhibitor.", "known_errors": "Such calculations failed our test of whether they predict a measured selectivity. A kinetic rule, which we fixed beforehand, turned their energies into a call of growth on one surface, on the other, or with no selectivity. It was right for 22 of 50 published cases (44%), where always saying “no selectivity” is right for 25. Of the 25 selective cases it got 6 and had 3 backwards, and it called 9 of the other 25 selective. Where all the functionals agreed it was right for 19 of 38. On 24 further cases it got 11, as does that same guess. This tests the slabs, the energies and that rule together, and says nothing of any one energy's accuracy. The simpler comparisons of rates that are given here weren't tested themselves, and neither they nor the methods' agreement should be read as a forecast of whether or where a film grows. Each surface is one small, ideal patch, which is taken to stay as it is. A rate is that of the most reactive site that was found, however scarce, so a face with few such sites can seem as reactive as one with many. Steps, grain boundaries, dirt, later reactions, the precursor's decomposition in the gas and the growth of nuclei are left out, so a ratio of first steps' rates isn't a film's selectivity. This method's transition states missed our check against measurements: r²SCAN+rVV10 put 18 of 19, mostly of small molecules on silicon and metals, lower against the gas than experiments do, and was off by 0.38 eV on average (76% of their mean size, or 3.7 decades in a rate at 250 °C), and rev-vdW-DF2 by 0.30 eV (59%). A second check judged r²SCAN+rVV10's mean errors by pass marks that we fixed beforehand. Its measurements are mostly of small molecules, and its desorptions mostly of weakly bound ones, near 200 K. The 55 free-energy barriers to desorption from metals were 22% off, mostly too high, which passes, but is no better than guessing one value for all (rev-vdW-DF2 was 30% off, mostly too low, and misses). Without Au and Ag r²SCAN+rVV10's error is 32%, which would miss. The 31 on bare oxides and graphite were 18% off, which passes (rev-vdW-DF2 was 29% off, and misses). The 20 prefactors of desorption were 1.5 decades off, mostly too high, which only just passes, but is no better than guessing one value for all. The 16 free-energy barriers to a first reaction on metals were 26% off, mostly too low, which misses (rev-vdW-DF2 was 26% off, mostly too low, and misses). The 14 free-energy barriers to a layer's decomposition on metals were 51% off, mostly too high, which misses, and is no better than guessing one value for all (rev-vdW-DF2 was 50% off, and misses). The worst was four times too high, in a perfect layer that left its fragments no free site, and 3 more layers gave no value. The 10 chances that a precursor reacts at a collision were 4.2 decades off, too high in 8, which misses, and is no better than guessing one value for all (rev-vdW-DF2 was 4.0 decades off, too high in 8, and misses). About half of those references are our estimates from the dose that saturates a face, whereas the calculation is for its best site. The 12 chances that H₂ or CH₄ reacts at a collision with a metal were 1.6 decades off, too high in 12, which passes (rev-vdW-DF2 was 1.0 decades off, too high in 10, and passes). The 43 full layers' densities were 27% off, which misses. On metals the outcome was right for 42 of 43 molecules that react on heating, and 18 of 27 that leave whole, which misses. Another 5 of its slowest cases hadn't ended. No rate was checked for a precursor of Mo, Ru or Hf, on a native oxide, or for any precursor on a layer. The SiO₂ slab isn't in its lowest form. The values here count from the slab as it was prepared, unless they say otherwise.", "definitions": "Energies are electronic ones, in eV, with no zero-point term. A binding energy, a top and a reaction energy count from the surface and the molecule apart, and are negative where they lie lower. A reaction's top is its highest saddle, or what stands in for one, and its products may lie higher still. Its barrier is that top above the whole molecule's bound state, as it's given. No barrier was searched between that state and the gas or a path's start, so the desorption barrier is taken as the binding's size. A reaction's values are those of the site where its path was followed, and its product may lie lower at another. A table of the fastest reaction's rates takes each method's own fastest at each temperature. But on a layer each reaction's way in from the gas was followed too, and gives the top where it's the harder step. A layer's loss counts from the intact layer, with any co-reactant apart. It's that of one of the better-held molecules, so a weaker one may go sooner, and the last ones later. A method that has no value for it is given r²SCAN+rVV10's in the fates. Those and the uptakes are a freshly dosed layer's, before any co-reactant. A star marks what is bound to the surface, and ·H a molecule or ligand that has taken up a hydrogen.", "rates": {"about": "Rates are by transition-state theory, from each named method's energies on r²SCAN+rVV10's structures, with a value for each temperature. The spread is the range of the methods' logarithms. rev-vdW-DF2 and optB88-vdW are close kin, so their agreement shows little. Gases are ideal, with their translation, rigid rotation, symmetry number and spin. Calculated vibrations are r²SCAN+rVV10's harmonic ones, of the whole molecule and of the surface's light atoms that it engages. A small imaginary one counts as real, and any under 50 cm⁻¹ is raised to that. Estimated vibrations come from a rule of ours, which turns a gas's rigid motions into soft vibrations and is fitted to calculated ones, so their prefactors are only typical ones. On 919 calculated states, most of them outside that fit, it misses the free energy's thermal part by 12% on average (about 13-fold in a rate at 280 °C), and by far more with bulky ligands, so it's shifted to match a like calculated state where there is one. For a bulky precursor that is bonded or reacting on an insulator's layer, that shift instead comes from fits of ours to how tightly its structure is held, made on about 4,000 calculated states. With each face left out in turn, they miss those states' thermal part by 5% on average (about threefold in a rate at 250 °C). They're less sure in the most crowded states, and at a top that is no saddle. On a conductor's layer the same fits are used, and are less sure, since they were made on insulators. They're corrected there by half of their mean miss on the clean face, for that precursor or else for others. Every site is taken to cover 0.2 nm², to match the calculated one, to ignore its neighbours and to trap each molecule that strikes it while it's empty. Desorption follows from that by detailed balance. “At once” marks a constant over kT/h, about 10¹³ s⁻¹, where this theory fails and no spread is given. A reaction's rate is how fast an unreacted site is converted for good, if that were its only reaction. A product can fall back until its by-product leaves, or until a further step uses it up, which is assumed to take a second. Only the time that a site spends unreacted is counted, unless a reaction's note says otherwise, so a rate can exceed that step's. A layer's group that leaves as a molecule counts as lost only once it's in the gas. An H atom that splits off an arriving molecule on a metal is assumed not to return. The rate includes the wait for a molecule, so it can't exceed the collisions, and methods that all reach that limit may still differ on the barrier. Tunnelling, other conformers and a weakly bound molecule's free gliding are left out, so the spread isn't the whole error. These are single steps on an ideal face, and not rates of growth.", "celsius": [150, 250, 350], "pressures_Pa": {"precursor": 10, "inhibitor": 100, "co-reactant": 100}}, "surfaces": {"Mo(110)": {"is": "bare Mo(110)", "work_function_eV": {"r²SCAN+rVV10": 4.74}}, "SiO₂": {"is": "amorphous SiO₂ with 4.1 OH per nm²", "note": "This is one patch of 1.5 nm² of one glass, whose sites differ from each other and from other patches'. It has strained small rings, and hollows about 5 Å deep.", "slab's_band_edges_from_the_vacuum_eV": {"r²SCAN+rVV10": {"highest_filled": -8.15, "lowest_empty": -1.93}, "HSE06-D3(BJ)": {"highest_filled": -9.09, "lowest_empty": -1.75}}}}, "precursor_on_the_clean_surfaces": {"Mo(110)": {"cell": "1.12 nm², 64 atoms before the gas, 3×3 k-points and 540 eV", "doubts": ["Some of these results are doubtful; see the notes after them."], "whole_molecule": {"held_by": "9 bonds between its C and the face's Mo, 4 bonds between its Mo and the face's Mo and 5 bonds between its O and the face's Mo", "shortest_distances_Å": {"its C to the face's Mo": 2.02, "its Mo to the face's Mo": 2.69, "its O to the face's Mo": 2.12}, "its_most_stretched_bond": "Mo–C, by 22%", "bader_charge_of_the_bound_molecule_e": -3.18, "binding_energy_eV": {"r²SCAN+rVV10": -5.35, "rev-vdW-DF2": -4.77, "optB88-vdW": -4.51, "spread": "0.84 eV (16%)"}, "vibrations": "calculated", "desorption": {"log10_prefactor_per_second_at_250_C": 20.0, "log10_rate_constant_per_second": {"r²SCAN+rVV10": [-44.3, -32.0, -23.7], "rev-vdW-DF2": [-37.4, -26.4, -19.0], "optB88-vdW": [-34.3, -23.9, -16.9], "spread": [10.0, 8.1, 6.8]}}}, "fastest_reaction_by_r²SCAN+rVV10_at_250_C": {"equation": "Mo(CO)₆ → Mo(CO)₅* + CO*", "doubts": ["Some of these results are doubtful; see the notes after them."], "sort": "scission of its Mo–CO bond", "lengths_at_its_top_Å": {"Mo–C, parting": 2.7}, "bader_charge_of_the_gas's_atoms_at_its_end_e": -3.06, "reaction_energy_eV": {"r²SCAN+rVV10": -5.92, "rev-vdW-DF2": -5.3, "optB88-vdW": -5.03, "spread": "0.89 eV (15%)"}, "vibrations": "calculated", "log10_prefactor_per_second_at_250_C": 12.5, "notes_on_the_results": {"doubts": ["One of its bonds parts where no saddle was located, so its saddle is that of another stage.", "Its reaction energy is that of a lower form of the product, to which no way was calculated."]}}, "notes_on_the_results": {"doubts": ["The bound molecule has a bond far longer than in the gas (Mo–C, by 22%), so it's only loosely called whole."]}}, "SiO₂": {"cell": "1.45 nm², 101 atoms before the gas, 1×1 k-points and 540 eV", "whole_molecule": {"held_by": "2 hydrogen bonds between its O and the face's H", "shortest_distances_Å": {"its O to the face's H": 1.9}, "bader_charge_of_the_bound_molecule_e": 0.0, "binding_energy_eV": {"r²SCAN+rVV10": -0.76, "rev-vdW-DF2": -0.64, "optB88-vdW": -0.95, "HSE06-D3(BJ)": -0.89, "ωB97M-V": -0.78, "spread": "0.31 eV (41%)"}, "vibrations": "calculated", "desorption": {"log10_prefactor_per_second_at_250_C": 17.6, "log10_rate_constant_per_second": {"r²SCAN+rVV10": [9.9, 11.4, 12.3], "rev-vdW-DF2": [11.3, 12.5, "at once"], "optB88-vdW": [7.5, 9.5, 10.8], "HSE06-D3(BJ)": [8.3, 10.1, 11.3], "ωB97M-V": [9.6, 11.1, 12.2], "spread": [3.8, 3.0, null]}}}, "fastest_reaction_by_r²SCAN+rVV10_at_250_C": {"equation": "Mo(CO)₆ → Mo(CO)₅* + CO", "sort": "loss of its CO to the gas", "lengths_at_its_top_Å": {"Mo–C, parting": 3.02, "Mo–O, forming": 2.88}, "reaction_energy_with_the_by_product_in_the_gas_eV": {"r²SCAN+rVV10": 0.25, "rev-vdW-DF2": 0.41, "optB88-vdW": 0.06, "HSE06-D3(BJ)": 0.16, "ωB97M-V": 0.05, "spread": "0.36 eV (144%)"}, "desorption_barrier_of_the_by_product_eV": {"r²SCAN+rVV10": 0.11, "rev-vdW-DF2": 0.09, "optB88-vdW": 0.14, "HSE06-D3(BJ)": 0.12, "ωB97M-V": 0.11, "spread": "0.05 eV (45%)"}, "vibrations": "calculated", "log10_prefactor_per_second_at_250_C": 13.3}}}, "inhibitor_on_the_clean_surfaces": {"Mo(110)": {"cell": "1.12 nm², 64 atoms before the gas, 3×3 k-points and 510 eV", "whole_molecule": {"held_by": "10 bonds between its C and the face's Mo", "shortest_distances_Å": {"its C to the face's Mo": 2.19}, "its_most_stretched_bond": "C–C, by 5%", "bader_charge_of_the_bound_molecule_e": -0.97, "binding_energy_eV": {"r²SCAN+rVV10": -2.8, "rev-vdW-DF2": -2.51, "optB88-vdW": -2.32, "spread": "0.48 eV (17%)"}, "vibrations": "calculated", "desorption": {"log10_prefactor_per_second_at_250_C": 17.2, "log10_rate_constant_per_second": {"r²SCAN+rVV10": [-16.5, -10.0, -5.7], "rev-vdW-DF2": [-13.1, -7.3, -3.4], "optB88-vdW": [-10.7, -5.3, -1.7], "spread": [5.8, 4.7, 4.0]}}}, "fastest_reaction_by_r²SCAN+rVV10_at_250_C": {"equation": "C₆H₆ → C₆H₅* + H*, by C–H scission", "doubts": ["Some of these results are doubtful; see the notes after them."], "sort": "scission of one of its C–H bonds", "lengths_at_its_top_Å": {"C–H, parting": 1.67}, "bader_charge_of_the_gas's_atoms_at_its_end_e": -1.65, "reaction_energy_eV": {"r²SCAN+rVV10": -2.82, "rev-vdW-DF2": -2.51, "optB88-vdW": -2.3, "spread": "0.52 eV (18%)"}, "vibrations": "calculated", "log10_prefactor_per_second_at_250_C": 13.4, "notes_on_the_results": {"doubts": ["By r²SCAN+rVV10 at 250 °C its H could return within a second, so its rate holds only if that H is carried off."]}}}, "SiO₂": {"cell": "1.45 nm², 101 atoms before the gas, 1×1 k-points and 540 eV", "whole_molecule": {"held_by": "no bond or hydrogen bond, going by distances", "shortest_distances_Å": {"its C to the face's H": 2.33}, "bader_charge_of_the_bound_molecule_e": 0.04, "binding_energy_eV": {"r²SCAN+rVV10": -0.66, "rev-vdW-DF2": -0.61, "HSE06-D3(BJ)": -0.78, "ωB97M-V": -0.7}, "vibrations": "calculated", "desorption": {"log10_prefactor_per_second_at_250_C": 15.1, "log10_rate_constant_per_second": {"r²SCAN+rVV10": [8.5, 9.8, 10.6], "rev-vdW-DF2": [9.0, 10.2, 11.0], "optB88-vdW": [6.3, 8.0, 9.1], "HSE06-D3(BJ)": [7.1, 8.6, 9.7], "ωB97M-V": [8.0, 9.4, 10.3], "spread": [2.7, 2.2, 1.9]}}}, "reactions": "None was found, of the sorts that are searched."}}, "inhibitor_layers": {"Mo(110)": {"form": "a layer of C₆H₅ from C₆H₆, held by C–Mo bonds (C₆H₆ → C₆H₅* + ½ H₂)", "molecules_in_the_cell": 4, "molecules_per_nm2": 2.6, "height_Å": 2.9, "bonds_to_the_face": {"C–Mo": {"for_each_molecule": 9.2, "mean_Å": 2.34}}, "share_of_the_face_hidden_from_above": 0.85, "widest_opening_from_above_Å": 1.6, "widest_opening_with_one_missing_Å": 6.1, "energy_of_adding_the_first_eV": {"r²SCAN+rVV10": -1.99, "rev-vdW-DF2": -1.82, "optB88-vdW": -1.65, "spread": "0.34 eV (17%)"}, "loss_by_H₂": {"equation": "C₆H₅* + H₂ → C₆H₆ + H*", "doubts": ["Some of these results are doubtful; see the notes after them."], "note": "In r²SCAN+rVV10 its top is crossed far faster than this, and the rate is set by the escape of what leaves.", "reaction_energy_with_the_by_product_adsorbed_eV": {"r²SCAN+rVV10": -1.14, "rev-vdW-DF2": -1.01, "optB88-vdW": -1.0, "spread": "0.14 eV (12%)"}, "reaction_energy_with_the_by_product_in_the_gas_eV": {"r²SCAN+rVV10": 1.15, "rev-vdW-DF2": 1.01, "optB88-vdW": 0.83, "spread": "0.32 eV (28%)"}, "the_same_with_the_product_settled_to_a_lower_form_which_the_rates_do_not_use_eV": {"r²SCAN+rVV10": 1.04, "rev-vdW-DF2": 0.89, "optB88-vdW": 0.72, "spread": "0.32 eV (31%)"}, "vibrations": "calculated", "notes_on_the_results": {"doubts": ["The layer is crowded, in that its weakest molecule gains 0.3 eV less than a lone one in r²SCAN+rVV10. Any one molecule's loss can relieve that, so a fast loss may only thin the layer."]}}}, "SiO₂": {"no_layer": "No layer was built, since by r²SCAN+rVV10 the whole molecule leaves within a second even at 100 °C, and no reaction that was found would leave a lasting product within an hour at 1 kPa and up to 400 °C."}}, "precursor_on_a_full_layer": {"Mo(110)": {"cell": "1.54 nm², with 132 atoms in the slab and its layer, 2×2 k-points and a cutoff of 540 eV", "not_searched": ["No attack on the inhibitor was searched, since none of the usual sorts suits it and this precursor."], "whole_molecule": {"held_by": "no bond or hydrogen bond, going by distances", "shortest_distances_Å": {"its O to an inhibitor's H": 2.57}, "height_of_its_Mo_above_the_undisturbed_layer's_highest_heavy_atom_Å": 3.8, "bader_charge_of_the_bound_molecule_e": -0.04, "binding_energy_eV": {"r²SCAN+rVV10": -0.57, "rev-vdW-DF2": -0.44, "optB88-vdW": -0.63, "spread": "0.19 eV (33%)"}, "vibrations": "estimated", "desorption": {"log10_prefactor_per_second_at_250_C": 16.4, "log10_rate_constant_per_second": {"r²SCAN+rVV10": [11.0, 12.1, 12.7], "rev-vdW-DF2": [12.5, "at once", "at once"], "optB88-vdW": [10.3, 11.5, 12.3], "spread": [2.2, null, null]}}}, "notes_on_the_results": {"doubts": ["The whole precursor binds more strongly once it has entered between the inhibitors, which is listed as a reaction."]}}}, "precursor_on_a_layer_with_one_molecule_missing": {"Mo(110)": {"cell": "1.54 nm², with 121 atoms in the slab and its layer, 2×2 k-points and a cutoff of 540 eV", "doubts": ["Some of these results are doubtful; see the notes after them."], "not_searched": ["No further reaction was searched, since in the learned potential the precursor reacts freely with the face itself."], "whole_molecule": {"held_by": "bonding of its C to the face's Mo, bonding of its Mo to the face's Mo and bonding of its O to the face's Mo", "shortest_distances_Å": {"its C to the face's Mo": 1.99}, "height_of_its_Mo_above_the_undisturbed_layer's_highest_heavy_atom_Å": 0.0, "bader_charge_of_the_bound_molecule_e": -3.59, "binding_energy_eV": {"r²SCAN+rVV10": -4.88, "rev-vdW-DF2": -4.29, "optB88-vdW": -4.06, "spread": "0.82 eV (17%)"}, "vibrations": "estimated", "desorption": {"log10_prefactor_per_second_at_250_C": 20.0, "log10_rate_constant_per_second": {"r²SCAN+rVV10": [-37.5, -26.5, -19.0], "rev-vdW-DF2": [-30.5, -20.8, -14.3], "optB88-vdW": [-27.7, -18.6, -12.4], "spread": [9.8, 7.9, 6.6]}}}, "fastest_reaction_by_r²SCAN+rVV10_at_250_C": {"equation": "Mo(CO)₆ → Mo(CO)₅* + CO*", "doubts": ["Some of these results are doubtful; see the notes after them."], "sort": "scission of its Mo–CO bond", "reaction_energy_eV": {"r²SCAN+rVV10": -4.75, "rev-vdW-DF2": -4.21, "optB88-vdW": -4.03, "spread": "0.72 eV (15%)"}, "vibrations": "estimated", "notes_on_the_results": {"doubts": ["Its energy rises all the way to its products, with no transition state. By r²SCAN+rVV10 at 250 °C its product mostly falls back, so its rate rests on the assumed further step, and would be higher if that is quicker, as when its parts move apart on the metal or one of them desorbs."]}}, "other_reactions": [{"equation": "Mo(CO)₆ → its products* (Mo–C parted)", "doubts": ["Some of these results are doubtful; see the notes after them."], "r²SCAN+rVV10": {"reaction_energy_eV": -3.79}, "notes_on_the_results": {"doubts": ["No barrier was found.", "At 250 °C its product mostly falls back.", "That nothing hinders its way from the gas is the learned potential's finding alone."]}}], "notes_on_the_results": {"doubts": ["It counts as whole here, but has taken so much charge from the surface that it has all but reacted."]}}}, "comparison": {"about": "These are calculated steps on ideal slabs, and no forecast of whether or where a film grows, even where the methods agree. A rule that we built on such steps called 22 of 50 published cases of selective deposition rightly (44%), where always saying “no selectivity” gets 25. What follows comes from the same states as the rates above. The precursor's uptake is how often an empty site gains it for at least a second. Where the bound molecule stays that long, every collision is assumed to count, less any that a calculated saddle before that state turns back. Otherwise it's the collisions times the chance of its likeliest reaction that leaves its central atom there. It has a range where a product can fall back or carry that atom off, or where the whole molecule, if it ignored its neighbours, would fill most sites but leaves within a second, as the further step that uses that state up takes a second or no time. Where r²SCAN+rVV10 has a by-product leave within that second, its calculated exit is the further step, and gives no range. By our own criterion the inhibitor stays where a lone molecule takes the layer's form within 100 s at 100 Pa, and then can't return to the gas within a second. A form that loses an H to a metal, or an acidic one to a bare metallic nitride's N or a metal's adsorbed O (whose hop to the metal is assumed), stays instead unless it's over 0.2 eV uphill in free energy, with that H adsorbed or gone as H₂ at 0.1 Pa, and always where we lack the H's energy. The layer is then taken to be complete, unless heat removes one of its molecules, or takes one over the top of a scission on a metal (other than a β hydrogen's), within a second, which may only thin it, and the precursor then has no rate. Nor has it where a form that wouldn't last crosses such a top, or loses one of two fragments other than H, sooner than it returns to the gas. Otherwise, where no form stays the surface is taken to be clean, though a few molecules may still break there, and where only another form does, whose layer wasn't calculated, the precursor has no rate. A layer is full by our own cut-off on what a further molecule gains, and a missing molecule's site is as it was before the inhibitor came. Further bonds, cross-links and reactions of a molecule's leftover ligands are left out, and only a few sorts of loss were searched. A form that has given off a by-product is assumed not to return, though on a hydroxylated oxide it might, by taking a neighbouring OH's proton.", "the_inhibitor's_fate": {"Mo(110)": {"note": "These leave out its decomposition, which has no calculated rate.", "r²SCAN+rVV10": ["stays unless it decomposes", "stays unless it decomposes", "stays unless it decomposes"], "rev-vdW-DF2": ["stays unless it decomposes", "stays unless it decomposes", "stays unless it decomposes"], "optB88-vdW": ["stays unless it decomposes", "stays unless it decomposes", "stays unless it decomposes"]}, "SiO₂": {"r²SCAN+rVV10": ["doesn't stay", "doesn't stay", "doesn't stay"], "rev-vdW-DF2": ["doesn't stay", "doesn't stay", "doesn't stay"], "optB88-vdW": ["doesn't stay", "doesn't stay", "doesn't stay"], "HSE06-D3(BJ)": ["doesn't stay", "doesn't stay", "doesn't stay"], "ωB97M-V": ["doesn't stay", "doesn't stay", "doesn't stay"]}}, "log10_of_the_precursor's_uptake_on_Mo(110)_over_that_on_SiO₂": {"without the inhibitor": {"r²SCAN+rVV10": [9.9, 8.8, 8.1], "rev-vdW-DF2": [11.6, 10.3, 9.3], "optB88-vdW": [7.1, 6.6, 6.2], "spread": [4.5, 3.1]}}, "at_250_C": {"the inhibitor": "By r²SCAN+rVV10, on Mo(110) the inhibitor stays unless it decomposes, and on SiO₂ it doesn't stay. On Mo(110) no rate is given for the layer's loss by heat. The film's own surface is like Mo(110), so in this model further doses of the inhibitor would fare on the film as they do there.", "without the inhibitor": "By r²SCAN+rVV10, on Mo(110) the precursor binds by 5.4 eV and stays, and is assumed to be taken up at every collision, which is an upper limit, as any barrier on its way in is left out. On Mo(110) its bound state already has a bond far longer than in the gas, and so is partly reacted. On SiO₂ the precursor is taken up by reacting (Mo(CO)₆ → Mo(CO)₅* + CO), at about 10^-5 s⁻¹. Its calculated uptake is at least tenfold faster on Mo(110) by all 3 methods."}}, "run_times": {"about": "Measured hours of all the calculations that this pair draws on, most of which other records share. A card is a GPU.", "programs": ["dft", "dft", "PET-MAD-S 1.6.0", "simple-dftd3 1.7"], "r²SCAN+rVV10": {"core_hours": 856.33}, "rev-vdW-DF2": {"core_hours": 158.08}, "optB88-vdW": {"core_hours": 138.52}, "HSE06-D3(BJ)": {"core_hours": 0.08, "card_hours": 0.03}, "ωB97M-V": {"core_hours": 0.17, "card_hours": 0.08}, "searches, and other runs": {"core_hours": 254.09, "card_hours": 0.12}}}